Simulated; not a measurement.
{"formula": "Sr2ZnAsN", "space_group": "P2_1/m", "property": "infrared spectrum", "method": {"name": "r²SCAN, from the harmonic vibrations at Γ and the Born charges", "program": "dft", "known_error": "In our tests of r²SCAN on 200 measured infrared and Raman lines of 41 crystals, half of the frequencies were within 1.6% and nine in ten within 7%, soft ones worst, but no intensity was compared with a measurement."}, "notes": ["By symmetry, the optical modes are 10Ag + 5Bg, seen in Raman spectra alone; and 4Au + 8Bu, seen in infrared spectra alone.", "Only a few kinds of bond are examined in naming a mode's motion, so it may also stretch others.", "The lines are at their harmonic, transverse frequencies. Stability away from Γ wasn't calculated. Intensities are areas, averaged over directions and for a mole of the formula as it's written. A relative one has the largest as 100, and is null where symmetry forbids the line. Brackets give the direction of the field that is absorbed. Only the main shares of the kinetic energy are given."], "structure": {"cell": {"a": 6.885, "b": 4.024, "c": 8.589, "beta": 108.11}, "sites": [["Sr", "2e", 0.1851, 0.25, 0.3767], ["Sr", "2e", 0.2015, 0.25, 0.9665], ["Zn", "2e", 0.5355, 0.25, 0.751], ["As", "2e", 0.6789, 0.25, 0.3008], ["N", "2e", 0.8265, 0.25, 0.8278]], "relaxed_in": "r²SCAN", "starting_structure": "a calculated one from the Alexandria database"}, "values": {"infrared_active_lines": 12, "strongest_line_cm-1": 579, "its_intensity_km_per_mol": 1245, "total_intensity_km_per_mol": 3350, "highest_polar_longitudinal_frequency_cm-1": 644, "lines": [{"frequency_cm-1": 68, "symmetry": "Ag", "relative_intensity": null, "raman_active": true, "kinetic_energy": "Sr 53%, Zn 34%"}, {"frequency_cm-1": 78, "symmetry": "Bg", "relative_intensity": null, "raman_active": true, "kinetic_energy": "Sr 43%, Zn 32%, As 23%"}, {"frequency_cm-1": 89, "symmetry": "Ag", "relative_intensity": null, "raman_active": true, "kinetic_energy": "As 66%, Sr 28%"}, {"frequency_cm-1": 97, "symmetry": "Au (∥ b)", "relative_intensity": 0, "raman_active": false, "kinetic_energy": "Sr 98%"}, {"frequency_cm-1": 100, "symmetry": "Bg", "relative_intensity": null, "raman_active": true, "kinetic_energy": "Sr 72%"}, {"frequency_cm-1": 101, "symmetry": "Bu (⊥ b)", "relative_intensity": 2, "raman_active": false, "kinetic_energy": "Sr 77%, As 16%"}, {"frequency_cm-1": 107, "symmetry": "Ag", "relative_intensity": null, "raman_active": true, "kinetic_energy": "As 43%, Sr 29%, Zn 25%"}, {"frequency_cm-1": 115, "symmetry": "Bu (⊥ b)", "relative_intensity": 11, "raman_active": false, "kinetic_energy": "As 57%, Sr 42%"}, {"frequency_cm-1": 115, "symmetry": "Au (∥ b)", "relative_intensity": 7, "raman_active": false, "kinetic_energy": "Sr 46%, As 30%, Zn 25%"}, {"frequency_cm-1": 118, "symmetry": "Bg", "relative_intensity": null, "raman_active": true, "kinetic_energy": "Sr 81%, As 15%"}, {"frequency_cm-1": 125, "symmetry": "Ag", "relative_intensity": null, "raman_active": true, "kinetic_energy": "Sr 75%, As 20%"}, {"frequency_cm-1": 134, "symmetry": "Bu (⊥ b)", "relative_intensity": 16, "raman_active": false, "kinetic_energy": "As 48%, Sr 38%"}, {"frequency_cm-1": 138, "symmetry": "Ag", "relative_intensity": null, "raman_active": true, "kinetic_energy": "Sr 75%, As 16%"}, {"frequency_cm-1": 141, "symmetry": "Bu (⊥ b)", "relative_intensity": 3, "raman_active": false, "kinetic_energy": "Zn 59%, Sr 32%"}, {"frequency_cm-1": 145, "symmetry": "Ag", "relative_intensity": null, "raman_active": true, "kinetic_energy": "Zn 47%, Sr 44%"}, {"frequency_cm-1": 176, "symmetry": "Bu (⊥ b)", "relative_intensity": 0, "raman_active": false, "kinetic_energy": "Sr 89%"}, {"frequency_cm-1": 178, "symmetry": "Ag", "relative_intensity": null, "raman_active": true, "kinetic_energy": "Sr 80%"}, {"frequency_cm-1": 204, "symmetry": "Au (∥ b)", "relative_intensity": 30, "raman_active": false, "kinetic_energy": "Zn 55%, As 43%", "motion": "stretches Zn–As"}, {"frequency_cm-1": 208, "symmetry": "Bg", "relative_intensity": null, "raman_active": true, "kinetic_energy": "Zn 52%, As 46%", "motion": "stretches Zn–As"}, {"frequency_cm-1": 226, "symmetry": "Ag", "relative_intensity": null, "raman_active": true, "kinetic_energy": "Zn 58%, As 24%", "motion": "shifts ZnN groups"}, {"frequency_cm-1": 236, "symmetry": "Bu (⊥ b)", "relative_intensity": 0, "raman_active": false, "kinetic_energy": "Zn 63%, As 21%", "motion": "shifts ZnN groups"}, {"frequency_cm-1": 266, "symmetry": "Au (∥ b)", "relative_intensity": 54, "raman_active": false, "kinetic_energy": "N 94%", "motion": "turns ZnN groups"}, {"frequency_cm-1": 273, "symmetry": "Bg", "relative_intensity": null, "raman_active": true, "kinetic_energy": "N 98%", "motion": "turns ZnN groups"}, {"frequency_cm-1": 307, "symmetry": "Bu (⊥ b)", "relative_intensity": 45, "raman_active": false, "kinetic_energy": "N 94%", "motion": "turns ZnN groups"}, {"frequency_cm-1": 312, "symmetry": "Ag", "relative_intensity": null, "raman_active": true, "kinetic_energy": "N 93%", "motion": "turns ZnN groups"}, {"frequency_cm-1": 579, "symmetry": "Bu (⊥ b)", "relative_intensity": 100, "raman_active": false, "kinetic_energy": "N 91%", "motion": "stretches Zn–N"}, {"frequency_cm-1": 600, "symmetry": "Ag", "relative_intensity": null, "raman_active": true, "kinetic_energy": "N 91%", "motion": "stretches Zn–N"}]}, "ground_state": {"method": "r²SCAN", "program": "dft", "energy_above_hull_meV_per_atom": 0, "magnetic_order": "none"}, "notes_on_the_results": {"notes": ["The Born charges, as means over directions and each element's atoms, are 2.43 for Sr, 1.36 for Zn, −2.82 for As and −3.41 for N. A line's dipole needn't follow from the mean Born charges, since their principal values run from 0.05 to 2.41 for Zn, from −3.68 to −2.25 for As and from −4.20 to −2.73 for N.", "The remaining notes are on the crystal's structure and ground state.", "At its size, the gap in r²SCAN is typically 20 to 40% too narrow, by our tests, and can be under half the real one."]}, "run_times": {"this_property": ["r²SCAN DFPT Γ-point phonons, permittivity and Born charges with their ground state (10 atoms, 96 k-points, 624-point k-mesh for the density and further k-points of its own for the field's response): 10 s on one H100 GPU."]}}